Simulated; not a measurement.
{"formula": "Ba2Bi2O7", "space_group": "Imma", "property": "point defect", "of": {"defect": "W on Bi's site", "site": ["Bi", "4b", 0, 0, 0.5]}, "method": {"name": "r²SCAN supercell at one k-point, searched from several starting structures in PBEsol, relaxed in VASP, given its energies by single points in our DFT code, corrected for its size, and set against HSE06's band edges", "program": "VASP 6.6.1 for the supercells' structures, with our DFT code for their energies, our DFT code for the band edges and the permittivity, and pydefect 0.10.1 for the correction", "known_error": "Twenty donors' levels were 0.15 eV from measured ones on average, but the seven deeper than 0.1 eV were 0.4 off and the worst 1.4; formation energies were 0.5 eV off for Schottky and Frenkel pairs, nearly all in halides, and a like calculation of neutral oxygen vacancies was 0.8 eV off. All those tests but the oxygen vacancies' had VASP's energies for the supercells, and not our DFT code's. The cells weren't relaxed again in our DFT code, which would usually change the energies only slightly."}, "notes": ["Charges from +1 to −1 were calculated, in a supercell of 88 atoms whose images lie 11.4 Å apart. There, at one mean-value k-point, away from Γ, VASP relaxed eleven defect structures with PBEsol, and then, with r²SCAN, the best at each charge that the defect held. A relaxation stops, often at its first step in the second functional, once it is predicted to gain under 4 meV more in the first or 8 meV in the second, and that gain is counted. One that runs out of steps may have up to 50 meV left. The size correction (after Kumagai and Oba) uses a static permittivity of 16.5 to 19.4 by axis. Of two sites it is on the one that is lowest at a charge of +1, by 0.33 eV in PBEsol. Its other charges were started only there, and on another site its levels may differ.", "Only the nearest neighbours are listed, so longer bonds may be left out.", "Spin–orbit coupling is left out, though it is strong in the 5d shell of W, so any level or spin that involves that shell is less sure."], "caution": "Some of these results are doubtful; see the notes after them.", "structure": {"cell": {"a": 8.011, "b": 11.038, "c": 8.175}, "sites": [["Ba", "4a", 0, 0, 0], ["Ba", "4c", 0.25, 0.25, 0.25], ["Bi", "4b", 0, 0, 0.5], ["Bi", "4d", 0.25, 0.25, 0.75], ["O", "4e", 0, 0.25, 0.8512], ["O", "8h", 0, 0.0915, 0.2851], ["O", "16j", 0.204, 0.1192, 0.5673]], "relaxed_in": "r²SCAN", "starting_structure": "a guess, made by putting other elements into another crystal's structure, and relaxing or resizing it with learned potentials"}, "values": {"host_band_gap_eV": 1.43, "stable_charges": [1, 0], "further_charges_may_be_stable": true, "transition_levels": [{"charges": "+1/0", "above_valence_band_eV": null, "below_conduction_band_eV": null}], "formation_energy_with_fermi_level_at_valence_band_top_eV": {"+1": -0.9, "0": null}, "formation_energy_with_fermi_level_in_mid_gap_eV": -0.19, "growth_for_these_energies": {"chemical_potentials_from_elements_at_0_K_eV": {"W": -10.04, "Bi": -2.95}, "in_equilibrium_with": ["solid BaBiO₃ from the Materials Project", "solid BaWO₄ from the Materials Project"]}}, "ground_state": {"method": "r²SCAN", "program": "our DFT code", "energy_above_hull_meV_per_atom": 0, "magnetic_order": "none"}, "notes_on_the_results": {"notes": ["Aligned by the mean electrostatic potential, HSE06's valence-band top lies 0.79 eV below r²SCAN's, and its conduction-band bottom 0.14 eV above r²SCAN's, whose gap is 0.50 eV with the supercell's settings. These values leave out spin–orbit coupling, which widens the ground state's gap by 0.03 eV. Unless it is said below, a deep level stays put while those edges move, so its depth changes by that edge's shift.", "The formation energies and levels are from single points in our DFT code with r²SCAN, at the same k-point, on the structures that VASP relaxed: the perfect cell's and the defect's at a charge of +1. The elements' energies are our DFT code's too, as the chemical potentials are. The structures, the spins, the orbitals that decide which states count and the band masses are VASP's. So are r²SCAN's own gap and band edges above.", "The level (+1/0) isn't settled: at a charge of 0, not every starting structure settled in the search for a distortion that traps its electron. It isn't known whether the defect can turn negative.", "At a charge of +1, it has 6 O at 1.88 to 1.97 Å, where Bi had 6 O at 2.03 to 2.17 Å.", "By these energies the crystal can't form from O₂ at 1000 K and 1 bar (−1.10 eV for O), so the growth that needs the least of that gas is taken, whether or not it is the best.", "Where W has a partly filled d or f shell, its levels are less sure, since r²SCAN misplaces such a shell. At a charge of −1 the extra electrons spread widely from each of the search's usual starting structures that settled in PBEsol, whose conduction band lies too low. So four distorted starting structures were relaxed again at a k-point where that band lies 0.55 eV higher. None gave a settled structure with those electrons localised in the gap. A DX centre isn't ruled out.", "These further numbers aren't settled. With a calculated band mass of 0.32 free-electron masses, a hydrogen-like model would bind the electron at a charge of 0 by roughly 0.013 eV.", "These numbers aren't settled, and are only for information. With the Fermi level at the valence-band top, the formation energy came out at 0.52 eV or less at a charge of 0. A bound isn't a run's energy, but that of the next charge with a weakly bound carrier added.", "With the Fermi level less than 0.90 eV above the valence-band top its energy is below zero, so it would form until it had pushed the Fermi level back.", "The remaining notes are on the crystal's structure and ground state.", "At its size, the gap in r²SCAN is typically 20 to 40% too narrow, by our tests, and can be under half the real one."]}, "run_times": {"this_property": ["Our DFT code, r²SCAN single point (22 atoms, 3×3×3 k-mesh): 15 s on 4 vCPUs (AMD EPYC).", "Our DFT code, HSE06 single point with band energies (22 atoms, 48 k-points, bands at 3 k-points): 19 min on 16 vCPUs (AMD EPYC).", "Our DFT code, r²SCAN single point with band energies (22 atoms, 4×4×4 k-mesh, bands at 4 k-points): 18 s on 4 vCPUs (AMD EPYC).", "Our DFT code, r²SCAN DFPT Γ-point phonons, permittivity and Born charges with their ground state (22 atoms, 4×4×4 k-mesh, further k-points of its own for the field's response): 2.5 min on 16 vCPUs (AMD EPYC).", "pydefect, finite-size charge corrections, 10 runs: 2 to 3 s each on 4 vCPUs, summing to 23 s.", "Our DFT code, r²SCAN single point, 2 runs (88 atoms, 1 k-point): 76 s and 2.1 min (charged cell) on 4 vCPUs (Intel Xeon).", "Its runs, timed or not, include those on the perfect crystal, and any on an element, but not those behind its hull of competing phases."]}}